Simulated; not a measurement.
{"formula": "Li3In(AsO4)2", "space_group": "C2/m", "property": "band gap", "method": {"name": "HSE06, without phonons or spin–orbit coupling, but for the values that name the coupling", "program": "dft", "known_error": "In our tests on crystals other than halides to which it gave 4 to 6 eV, HSE06 missed 14 measured band gaps by 0.4 eV on average, nearly always too narrow, and 28 edges of absorption by as much, either way."}, "notes": ["Coordinates of k are in the reciprocal axes of the conventional cell."], "values": {"band_gap_eV": 4.47, "gap_type": "indirect, but nearly direct", "valence_top_at": "zone-boundary point k = (0, 0, 0.5)", "conduction_bottom_at": "Γ", "least_direct_gap_eV": 4.49, "least_direct_gap_at": "Γ", "band_gap_with_spin_orbit_eV": 4.47}, "structure": {"cell": {"a": 8.644, "b": 5.695, "c": 6.276, "beta": 90.17}, "sites": [["Li", "2a", 0, 0, 0], ["Li", "4i", 0.3363, 0, 0.225], ["In", "2c", 0, 0, 0.5], ["As", "4i", 0.3517, 0, 0.7425], ["O", "4i", 0.2372, 0, 0.9525], ["O", "4i", 0.2483, 0, 0.5126], ["O", "8j", 0.0211, 0.2682, 0.2548]], "relaxed_in": "r²SCAN", "starting_structure": "a calculated one, made by putting other elements into a structure from the Materials Project or the Crystallography Open Database and relaxing it with the learned potential PET-OMat"}, "ground_state": {"method": "r²SCAN", "program": "dft", "energy_above_hull_meV_per_atom": 25, "band_gap_eV": 3.33, "magnetic_order": "none"}, "notes_on_the_results": {"notes": ["Spin–orbit coupling doesn't change the gap in r²SCAN on this structure, and so is taken not to change HSE06's."]}, "run_times": {"this_property": ["HSE06 single point with band energies (14 atoms, 36 k-points, bands at 2 k-points): 9 s on 16 vCPUs (Intel Xeon).", "r²SCAN+SOC single point with band energies (14 atoms, 60 k-points, with a search for the band edges over many further k-points): 14 s on 16 vCPUs (Intel Xeon).", "Together these used 6.1 vCPU-minutes.", "Of these, the runs added for a study of the band edges with spin–orbit coupling (methods run: r²SCAN+SOC) used 3.7 vCPU-minutes.", "A calculation may also rest on runs that weren't added for it."]}}